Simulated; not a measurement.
{"formula": "Gd2SCl4", "space_group": "C2/c", "property": "Raman spectrum", "method": {"name": "harmonic modes at Γ, from force constants by displacements in r²SCAN, and Raman tensors by perturbation theory in PBEsol, with Placzek's formula for a powder's areas at 532 nm and 300 K, off resonance", "program": "The DFT code, with our own scripts for the modes, their symmetries and their areas", "known_error": "In our tests on 11 magnets with a gap, ten of them with a U, half of 62 measured Raman lines were met within 1.2%, and nine in ten within 3.8%."}, "notes": ["Strongest means of largest area. Widths aren't calculated, and a narrow line may stand taller.", "At third order the DFT code takes a magnet only in a GGA without a U, whose gap is usually far too narrow, and the response may then be several times too large. So the lines' areas, the permittivity and any longitudinal frequency are unsettled, and nothing that rests on them counts as a value.", "Only a few kinds of bond are examined in naming a mode's motion, so it may also stretch others.", "Scattering by magnons is left out.", "The remaining notes are on the crystal's structure and ground state.", "The gap of a halide in r²SCAN is typically 25 to 35% too narrow, by our tests.", "r²SCAN can choose the wrong magnetic order, or give one to a crystal that really has none."], "caution": "Some of these results are doubtful; see the notes after them.", "values": {"lines_allowed_by_symmetry": 21, "strongest_line_cm-1": null, "strongest_line_percent_of_area": null, "strongest_line_efficiency_1e-9_per_cm_per_sr": null, "total_efficiency_1e-9_per_cm_per_sr": null, "lines": [{"frequency_cm-1": 52, "symmetry": "Bg", "area_percent_of_strongest": null, "kinetic_energy_and_motion": "Gd 85%"}, {"frequency_cm-1": 73, "symmetry": "Ag", "area_percent_of_strongest": null, "kinetic_energy_and_motion": "Cl 75%, Gd 24%"}, {"frequency_cm-1": 81, "symmetry": "Bg", "area_percent_of_strongest": null, "kinetic_energy_and_motion": "Gd 88%"}, {"frequency_cm-1": 81, "symmetry": "Ag", "area_percent_of_strongest": null, "kinetic_energy_and_motion": "Gd 77%, Cl 22%"}, {"frequency_cm-1": 95, "symmetry": "Bg", "area_percent_of_strongest": null, "kinetic_energy_and_motion": "Cl 67%, Gd 32%"}, {"frequency_cm-1": 96, "symmetry": "Ag", "area_percent_of_strongest": null, "kinetic_energy_and_motion": "Cl 51%, Gd 49%"}, {"frequency_cm-1": 117, "symmetry": "Bg", "area_percent_of_strongest": null, "kinetic_energy_and_motion": "Gd 57%, Cl 42%"}, {"frequency_cm-1": 127, "symmetry": "Ag", "area_percent_of_strongest": null, "kinetic_energy_and_motion": "Gd 89%"}, {"frequency_cm-1": 145, "symmetry": "Ag", "area_percent_of_strongest": null, "kinetic_energy_and_motion": "Cl 61%, Gd 37%"}, {"frequency_cm-1": 149, "symmetry": "Bg", "area_percent_of_strongest": null, "kinetic_energy_and_motion": "Cl 76%, Gd 21%"}, {"frequency_cm-1": 154, "symmetry": "Bg", "area_percent_of_strongest": null, "kinetic_energy_and_motion": "Cl 94%"}, {"frequency_cm-1": 163, "symmetry": "Ag", "area_percent_of_strongest": null, "kinetic_energy_and_motion": "Cl 99%"}, {"frequency_cm-1": 178, "symmetry": "Bg", "area_percent_of_strongest": null, "kinetic_energy_and_motion": "Cl 84%, S 16%; stretches Gd–Cl"}, {"frequency_cm-1": 191, "symmetry": "Ag", "area_percent_of_strongest": null, "kinetic_energy_and_motion": "Cl 92%; stretches Gd–Cl"}, {"frequency_cm-1": 206, "symmetry": "Ag", "area_percent_of_strongest": null, "kinetic_energy_and_motion": "Cl 55%, S 40%"}, {"frequency_cm-1": 228, "symmetry": "Bg", "area_percent_of_strongest": null, "kinetic_energy_and_motion": "Cl 94%; stretches Gd–Cl"}, {"frequency_cm-1": 229, "symmetry": "Ag", "area_percent_of_strongest": null, "kinetic_energy_and_motion": "Cl 77%; stretches Gd–Cl"}, {"frequency_cm-1": 245, "symmetry": "Bg", "area_percent_of_strongest": null, "kinetic_energy_and_motion": "Cl 67%, S 30%; stretches Gd–Cl"}, {"frequency_cm-1": 259, "symmetry": "Ag", "area_percent_of_strongest": null, "kinetic_energy_and_motion": "Cl 59%, S 37%; stretches Gd–Cl"}, {"frequency_cm-1": 280, "symmetry": "Bg", "area_percent_of_strongest": null, "kinetic_energy_and_motion": "S 52%, Cl 45%"}, {"frequency_cm-1": 304, "symmetry": "Bg", "area_percent_of_strongest": null, "kinetic_energy_and_motion": "S 92%; stretches Gd–S"}], "optical_modes_by_where_symmetry_allows_them": {"Raman": "10Ag + 11Bg", "infrared": "9Au + 9Bu"}, "mean_electronic_permittivity_in_PBEsol": null}, "structure": {"cell": {"a": 15.255, "b": 6.374, "c": 6.949, "beta": 98.03}, "sites": [["Gd", "8f", 0.1076, 0.2055, 0.0777], ["S", "4e", 0, 0.9358, 0.25], ["Cl", "8f", 0.0899, 0.3992, 0.4222], ["Cl", "8f", 0.2191, 0.0809, 0.8192]], "relaxed_in": "r²SCAN", "starting_structure": "a calculated one from the Materials Project"}, "ground_state": {"method": "r²SCAN", "program": "dft", "energy_above_hull_meV_per_atom": 2, "magnetic_order": "antiferromagnetic", "kind_of_order_is_decided_in_this_method": false}, "notes_on_the_results": {"notes": ["By the unsettled areas, the line of largest area, at 206 cm⁻¹ and of symmetry Ag, has an efficiency of 167 × 10⁻⁹ per cm and steradian, and 15% of the area of all the lines. Together, they have 1135 × 10⁻⁹ per cm and steradian.", "The line at 127 cm⁻¹ is 88% as strong as the strongest, so a small error could make them change places.", "In the vibration at 206 cm⁻¹, with the largest move of an atom taken as 0.1 Å, the first-order changes of length include −0.06 to +0.07 Å for Gd–Cl (2.74 to 3.26 Å long, and changing most at 2.74) and −0.06 to +0.03 Å for Gd–S (2.76 to 2.77 Å long).", "For the three strongest lines by the unsettled areas, the sites with at least 15% of the kinetic energy are: S (40%), Cl1 (33%) and Cl2 (22%) in the Ag line at 206 cm⁻¹; Gd (89%) in the Ag line at 127 cm⁻¹; Gd (85%) in the Bg line at 52 cm⁻¹. An element's sites are numbered in the structure's order.", "With a least direct gap of only 1.81 eV in PBEsol, the Raman strengths are rough, and in our test a gap of 1.2 eV gave ZnO the wrong strongest line. They grow fast as a gap narrows, so any error in the gap shows in them, and a laser of 2.33 eV that is near the real gap, or above it, gives other strengths, by resonance.", "A separate calculation of its harmonic spectrum, by frozen waves, found no imaginary mode at its own wavevectors.", "The remaining notes are on the crystal's structure and ground state.", "Learned potentials relaxed some other structures of this formula and put them higher, and DFT didn't calculate them, so one may still be lower.", "The magnetic order is undecided, since the lowest states are too close to rank with confidence."]}, "run_times": {"this_property": ["r²SCAN finite-difference Γ-point phonons with their ground state (14 atoms, 36 k-points, spin-polarised): 6.1 min on 16 vCPUs (AMD EPYC).", "PBEsol single point, 2 runs (14 atoms, 36 k-points, spin-polarised): 35 to 41 s each on 4 vCPUs (Intel Xeon).", "PBEsol single point (14 atoms, 120 k-points, spin-polarised): 20 s on 16 vCPUs (Intel Xeon).", "PBEsol DFPT Raman tensors and χ⁽²⁾ with their ground state (14 atoms, 4×4×4 k-mesh, 6×6×6 k-mesh for the field's response in a reduced basis, spin-polarised): 43 min on 16 vCPUs (Intel Xeon).", "PBEsol single point with band energies, 2 runs (14 atoms, 120 k-points, spin-polarised): 48 s (bands at 33 k-points) and 65 s (bands at 79 k-points) on 16 vCPUs (Intel Xeon).", "Together these used 14 vCPU-hours."]}}